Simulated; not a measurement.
{"material": "Two layers of WGe₂N₄, parallel", "series": ["One layer on WGe₂N₄, parallel, on a common lattice: the upper layer changes", "WGe₂N₄ on one layer, parallel, on a common lattice: the lower layer changes", "Bilayers of one compound, of MoSi₂N₄'s type, in which one layer is the mirror image of the other: the compound changes"], "method": "Plane-wave PAW DFT in VASP, with static nuclei and a dipole correction, for a free-standing stack. It's relaxed in r²SCAN+rVV10 at 550 eV and 12×12 k-points, and again in each of rev-vdW-DF2, optB86b-vdW and LDA, on that method's own lattice. The lattice is the lone layer's. HSE06-D3(BJ) gives single points on the r²SCAN+rVV10 structures, at 450 eV and 6×6 k-points. Levels are generalised Kohn–Sham ones, on the mesh and the lines of symmetry, or for HSE06 on its mesh and at the main method's edges and valleys. Spin–orbit coupling is left out unless it's named, and starts with spin were tried in r²SCAN+rVV10. Each layer's type of structure is assumed, and it may never have been made in that form. The whole upper layer is shifted along the cell's long diagonal, and at each shift only its mean place in the plane is held. Each stacking keeps its symmetry, which in the hollows is threefold. Barriers and stresses are read from a Fourier series through those energies and slopes. Real bilayers switch by moving their walls, so the barrier gives no coercive field. The FFT grids are set by hand, so that compared runs share them, and VASP warns wherever one is under its accurate size.", "definitions": "In the eclipsed stacking the facing anions lie over each other, and the hollow ones are a third and two thirds of the cell's long diagonal from it. A stacking's letters are its planes' sites from the bottom, with capitals for the anions and a space between layers. Two layers are parallel if the sites run the same way from the first plane of each to its second. The binding energy is against the layers alone on the same lattice, per area of one interface, and a spacing is between the facing planes of atoms. The potential's step is the electrostatic potential in the vacuum above less that below, and so is positive where the dipole points up. An electron's vacuum level is that much higher below than above. The polarisation is the dipole per area, which is ε₀ times the step. The moved electrons are those that cross the middle of a gap as the layers are put together.", "known_errors": ["Against measurements, r²SCAN+rVV10's mean absolute error, as a share of their mean, is 16% for the steps of BN's and four dichalcogenides' parallel stacks of 2 to 6 layers (chiefly Wang et al., arXiv:2108.07659, and Cao et al., arXiv:2407.20303; 14 values, mostly too low; 18% in changes between like cases, with 13 of 16 the right way; mark met); 2.8% for a BN bilayer's steps up to 1.7 GPa (arXiv:2609.30491; 5 values, mostly too high; 13% in changes between like cases, with 10 of 10 the right way; mark met); 6% for the splittings at K between the layers of WSe₂ (2 values; 36% in changes between like cases, with 1 of 1 the right way; mark met); 7% for bilayers' shear modes (10 values, mostly too low; 29% in changes between like cases, with 4 of 4 the right way; mark met); 6% for their breathing modes (7 values, mostly too low; 48% in changes between like cases, with 5 of 5 the right way; mark met); 51% for a shear wall's width in WS₂ (Weston et al., arXiv:1911.12664, who don't define it; 1 value, too high; mark missed); 0.3% for hexagonal layers' lattice constants, against their bulk crystals' (11 values, mostly too high; 2.2% in changes between like cases, with 53 of 53 the right way; mark met); 1.6% for the distances between layers' middles, against their bulk crystals' (13 values, mostly too high; 3.4% in changes between like cases, with 67 of 67 the right way; mark met). The marks are our own, and were set beforehand.", "Barriers and binding energies weren't checked against measurements. In an early sample of these bilayers, the bridge's energy differs from the RPA's by 6% (40 cases, and 30% at worst) in r²SCAN+rVV10, and by 77% (40 cases, mostly above, and 124% at worst) in HSE06-D3(BJ). Neither the RPA nor HSE06-D3(BJ) has its own spacings, on which that energy depends steeply.", "The LDA has no long-range dispersion. Its binding energies in an early sample of bilayers differ from r²SCAN+rVV10's by 34% (144 cases, mostly below, and 50% at worst).", "In an early sample, Quantum ESPRESSO differs from VASP by 7% (47 cases, mostly below, and at worst −9.9 against +1.9 mV) in the step, and 11% (56 cases, mostly below, and 18% at worst) in the bridge's energy. Each such percentage is the sum of the differences' sizes over the sum of the values'. A later case can differ by more than the sample's worst.", "A Janus layer's own step differs between the codes through Quantum ESPRESSO's potentials, which were made for PBE. In one MoSSe layer its step is 11% under VASP's with PseudoDojo's and 5% over with SG15's, while harder potentials move VASP's by under 2%.", "Band edges and gaps weren't checked against measurements. These methods' gaps, HSE06's included, are usually under a free layer's quasiparticle gap."], "layers_from_the_bottom": [{"layer": "WGe₂N₄", "structure": "of MoSi₂N₄'s type", "r²SCAN+rVV10": {"own_lattice_constant_A": 2.997, "strain_percent": 0.0, "size_of_its_own_step_V": 0.0}}], "symmetry": "The two hollow stackings are each other's mirror images, with the same energy and opposite dipoles. So only the first is listed, and the bridge and the eclipsed stacking have no vertical dipole.", "lattice_constant_A": {"r²SCAN+rVV10": 2.997, "rev-vdW-DF2": 3.012, "optB86b-vdW": 3.009, "LDA": 2.982}, "binding_energy_in_the_lower_hollow_meV_per_A2": {"r²SCAN+rVV10": 28.07, "LDA": 10.78}, "stackings": {"first hollow": {"sites": "AbBcBbA BcCaCcB", "spacing_A": {"r²SCAN+rVV10": 2.846, "rev-vdW-DF2": 2.888, "optB86b-vdW": 2.866, "LDA": 2.846}, "potential's_step_mV": {"r²SCAN+rVV10": 120.5, "rev-vdW-DF2": 109.2, "optB86b-vdW": 113.5, "LDA": 124.4, "HSE06-D3(BJ)": 121.1}, "upward_force_left_on_the_upper_layer_eV_per_A_per_cell": {"HSE06-D3(BJ)": -0.053}, "electrons_moved_up_1e12_per_cm2": {"r²SCAN+rVV10": [-2.18]}, "rise_of_the_mean_potential_at_the_atoms_between_the_layers_mV": {"r²SCAN+rVV10": 118.6, "rev-vdW-DF2": 107.6, "rev-vdW-DF2 with spin–orbit coupling": 107.5, "optB86b-vdW": 111.9, "LDA": 121.9, "HSE06": 119.1}, "shear_mode_of_rigid_layers_per_cm": {"r²SCAN+rVV10": 15.9, "rev-vdW-DF2": 14.2, "optB86b-vdW": 14.6, "LDA": 14.6}, "breathing_mode_of_rigid_layers_per_cm": {"r²SCAN+rVV10": 26.2, "rev-vdW-DF2": 23.6, "optB86b-vdW": 24.4, "LDA": 22.2}, "gap_eV": {"r²SCAN+rVV10": 1.244, "rev-vdW-DF2": 1.148, "rev-vdW-DF2 with spin–orbit coupling": 1.121, "optB86b-vdW": 1.155, "LDA": 1.109, "HSE06": 1.584}, "valence_and_conduction_edges_against_the_vacuum_above_eV": {"r²SCAN+rVV10": [-5.189, -3.946], "rev-vdW-DF2": [-5.39, -4.242], "rev-vdW-DF2 with spin–orbit coupling": [-5.404, -4.283], "optB86b-vdW": [-5.343, -4.188], "LDA": [-5.323, -4.214], "HSE06": [-5.42, -3.836]}, "their_places": {"r²SCAN+rVV10": ["0.06 of the way from Γ to K, with 77% and 23% on the layers from the bottom", "K, with 0% and 100% on the layers from the bottom"], "rev-vdW-DF2 with spin–orbit coupling": ["0.09 of the way from Γ to K, with 76% and 24% on the layers from the bottom", "K, with 0% and 100% on the layers from the bottom"], "HSE06": ["Γ, with 79% and 21% on the layers from the bottom", "K, with 0% and 100% on the layers from the bottom"]}}, "bridge": {"sites": "midway between the hollows", "energy_over_the_first_hollow_meV_per_cell": {"r²SCAN+rVV10": 18.04, "LDA": 14.29, "HSE06-D3(BJ)": 21.56}, "spacing_A": {"r²SCAN+rVV10": 2.939, "LDA": 2.971}, "upward_force_left_on_the_upper_layer_eV_per_A_per_cell": {"HSE06-D3(BJ)": -0.046}}, "eclipsed": {"sites": "AbBcBbA AbBcBbA", "energy_over_the_first_hollow_meV_per_cell": {"r²SCAN+rVV10": 83.62, "rev-vdW-DF2": 65.24, "optB86b-vdW": 69.98, "LDA": 54.31, "HSE06-D3(BJ)": 108.67}, "spacing_A": {"r²SCAN+rVV10": 3.453, "rev-vdW-DF2": 3.461, "optB86b-vdW": 3.434, "LDA": 3.573}, "upward_force_left_on_the_upper_layer_eV_per_A_per_cell": {"HSE06-D3(BJ)": -0.058}}}, "sliding_between_the_hollows": {"change_in_the_step_from_the_first_to_the_second_mV": {"r²SCAN+rVV10": -241.1, "rev-vdW-DF2": -218.3, "optB86b-vdW": -227.0, "LDA": -248.9, "HSE06-D3(BJ)": -242.2}, "half_the_change_in_polarisation_pC_per_m": {"r²SCAN+rVV10": 1.067, "rev-vdW-DF2": 0.966, "optB86b-vdW": 1.005, "LDA": 1.102, "HSE06-D3(BJ)": 1.072}, "methods_agree_on_that_change's_sign": "yes", "barrier_from_the_lower_hollow_meV_per_cell": {"r²SCAN+rVV10": 18.04, "LDA": 14.29}, "barrier_from_the_lower_hollow_meV_per_A2": {"r²SCAN+rVV10": 2.319, "LDA": 1.855}, "largest_shear_stress_out_of_the_lower_hollow_MPa": {"r²SCAN+rVV10": 669.0, "rev-vdW-DF2": 523.0, "optB86b-vdW": 558.0, "LDA": 543.0}}, "lone_wall_between_opposite_domains": {"model": "These are worked out from each method's sliding curve and the layer's stiffness, by the continuum Frenkel–Kontorova model of two flat sheets that share the strain, and not from a cell with a wall in it. A shear wall runs along the slip, and a tensile one across it. The width is the slip over its steepest gradient.", "layer's_C11_and_C12_N_per_m": {"r²SCAN+rVV10": [497.8, 153.9], "rev-vdW-DF2": [461.5, 140.7], "optB86b-vdW": [464.2, 142.3], "LDA": [489.5, 156.5]}, "shear_wall's_energy_eV_per_nm": {"r²SCAN+rVV10": 1.804, "rev-vdW-DF2": 1.553, "optB86b-vdW": 1.603, "LDA": 1.592}, "shear_wall's_width_nm": {"r²SCAN+rVV10": 5.89, "rev-vdW-DF2": 6.45, "optB86b-vdW": 6.26, "LDA": 6.44}, "tensile_wall's_energy_eV_per_nm": {"r²SCAN+rVV10": 3.069, "rev-vdW-DF2": 2.635, "optB86b-vdW": 2.723, "LDA": 2.729}, "tensile_wall's_width_nm": {"r²SCAN+rVV10": 10.01, "rev-vdW-DF2": 10.95, "optB86b-vdW": 10.63, "LDA": 11.05}}, "r²SCAN+rVV10_along_the_long_diagonal": {"shift_from_the_eclipsed_stacking_A": [0.0, 0.865, 1.73, 2.163, 2.596], "energy_meV_per_cell": [83.62, 50.9, 0.0, 9.96, 18.04], "spacing_A": [3.453, 3.143, 2.846, 2.906, 2.939], "potential's_step_mV": [0.0, 24.6, 120.5, 79.3, 0.0]}, "r²SCAN+rVV10_structure_in_the_first_hollow": {"cell_A": [[2.5955, -1.4985, 0.0], [2.5955, 1.4985, 0.0], [0.0, 0.0, 32.0]], "fractional_positions": {"N": "0.0000 0.0000 0.2263; 0.3333 0.3333 0.3029; 0.3333 0.3333 0.3791; 0.0000 0.0000 0.4555; 0.3333 0.3333 0.5444; 0.6667 0.6667 0.6209; 0.6667 0.6667 0.6971; 0.3333 0.3333 0.7737", "Ge": "0.3333 0.3333 0.2449; 0.3333 0.3333 0.4371; 0.6667 0.6667 0.5629; 0.6667 0.6667 0.7551", "W": "0.6667 0.6667 0.3410; 0.0000 0.0000 0.6590"}}, "run_times": ["r²SCAN+rVV10 relaxation in VASP, 2 runs (7 atoms): 254 to 453 s each on 8 vCPUs (AMD EPYC, Intel Xeon).", "r²SCAN+rVV10 relaxation in VASP, 5 runs (7 to 14 atoms): 189 to 1,748 s each on 16 vCPUs (AMD EPYC, Intel Xeon).", "r²SCAN+rVV10 relaxation in VASP, 5 runs (14 atoms): 481 to 1,840 s each on 32 vCPUs (AMD EPYC, Intel Xeon).", "r²SCAN+rVV10 single point and bands in VASP (14 atoms): 275 s on 32 vCPUs (AMD EPYC).", "r²SCAN+rVV10 single points in VASP (14 atoms): 1,247 s on 16 vCPUs (AMD EPYC).", "rev-vdW-DF2 relaxation in VASP, 6 runs (7 to 14 atoms): 109 to 1,225 s each on 8 vCPUs (AMD EPYC, Intel Xeon).", "rev-vdW-DF2 relaxation in VASP, 3 runs (14 atoms): 589 to 1,024 s each on 16 vCPUs (AMD EPYC, Intel Xeon).", "rev-vdW-DF2 single point and bands in VASP (14 atoms): 253 s on 16 vCPUs (AMD EPYC).", "rev-vdW-DF2 single point and bands with spin–orbit coupling in VASP (14 atoms): 844 s on 32 vCPUs (Intel Xeon).", "rev-vdW-DF2 single points in VASP (14 atoms): 1,008 s on 8 vCPUs (AMD EPYC).", "optB86b-vdW relaxation in VASP, 6 runs (7 to 14 atoms): 113 to 2,141 s each on 8 vCPUs (AMD EPYC, Intel Xeon).", "optB86b-vdW relaxation in VASP, 3 runs (14 atoms): 707 to 1,758 s each on 16 vCPUs (AMD EPYC).", "optB86b-vdW single point and bands in VASP (14 atoms): 184 s on 16 vCPUs (AMD EPYC).", "optB86b-vdW single points in VASP (14 atoms): 903 s on 8 vCPUs (AMD EPYC).", "LDA relaxation in VASP, 6 runs (7 to 14 atoms): 74 to 548 s each on 8 vCPUs (AMD EPYC, Intel Xeon).", "LDA relaxation in VASP, 3 runs (14 atoms): 439 to 1,086 s each on 16 vCPUs (AMD EPYC).", "LDA single point and bands in VASP (14 atoms): 260 s on 16 vCPUs (AMD EPYC).", "LDA single points in VASP (14 atoms): 1,547 s on 8 vCPUs (AMD EPYC).", "HSE06-D3(BJ) single point in VASP, 3 runs (14 atoms): 905 to 1,903 s each on 32 vCPUs (AMD EPYC).", "r²SCAN+rVV10 single points with spin in VASP (14 atoms): 1,029 s on 16 vCPUs (AMD EPYC).", "r²SCAN+rVV10 single points of the layers, together and alone, in VASP (14 atoms): 485 s on 16 vCPUs (AMD EPYC)."]}